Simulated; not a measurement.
{"formula": "WSb2O6", "space_group": "P-1", "property": "band gap", "method": {"name": "HSE06, without phonons or spin–orbit coupling, but for the values that name the coupling", "program": "dft", "known_error": "In our tests on 25 oxides of early transition metals to which it gave 2 to 4 eV, HSE06 missed the measured gap, mostly an edge of absorption, by 0.4 eV on average, and was usually too wide."}, "notes": ["The change that spin–orbit coupling makes to the gap is from HSE06 made self-consistent with it.", "Coordinates of k are in the reciprocal axes of the conventional cell."], "structure": {"cell": {"a": 7.471, "b": 7.501, "c": 10.252, "alpha": 70.81, "beta": 71.17, "gamma": 83.31}, "sites": [["W", "2i", 0.2277, 0.2714, 0.0107], ["W", "2i", 0.2681, 0.7734, -0.0002], ["Sb", "2i", 0.0683, 0.1255, 0.671], ["Sb", "2i", 0.1279, 0.5683, 0.6682], ["Sb", "2i", 0.3787, 0.9235, 0.3335], ["Sb", "2i", 0.425, 0.374, 0.3319], ["O", "2i", 0.0246, 0.7439, 0.9432], ["O", "2i", 0.0895, 0.7337, 0.1866], ["O", "2i", 0.1241, 0.8023, 0.434], ["O", "2i", 0.1942, 0.3774, 0.5635], ["O", "2i", 0.2424, 0.0895, 0.1852], ["O", "2i", 0.2504, 0.4747, 0.0599], ["O", "2i", 0.2453, 0.0253, 0.9435], ["O", "2i", 0.2659, 0.4031, 0.813], ["O", "2i", 0.3079, 0.1173, 0.4354], ["O", "2i", 0.3833, 0.69, 0.5626], ["O", "2i", 0.4011, 0.7576, 0.8147], ["O", "2i", 0.4749, 0.7541, 0.0577]], "relaxed_in": "r²SCAN", "starting_structure": "a calculated one from the Materials Cloud three-dimensional crystals database, as copied in the data set Massive Atomic Diversity"}, "values": {"band_gap_eV": 2.46, "gap_type": "direct", "valence_top_at": "Γ", "conduction_bottom_at": "Γ", "least_direct_gap_eV": 2.46, "band_gap_with_spin_orbit_eV": 2.44, "least_direct_gap_with_spin_orbit_eV": 2.44}, "measured": ["Measured on Sb2WO6 (P-1): band gap 2.42 eV (nanostructure, UV-vis absorption edge of a suspension).", "Measured on Sb2WO6 (P-1): band gap 2.38 eV (nanostructure, UV-vis absorption edge of a suspension)."], "ground_state": {"method": "r²SCAN", "program": "dft", "energy_above_hull_meV_per_atom": 0, "band_gap_eV": 1.82, "band_gap_with_spin_orbit_eV": 1.8, "magnetic_order": "none"}, "notes_on_the_results": {"notes": ["The conduction bands are as low at the zone-boundary point k = (0, 0, 0.5), to within 0.01 eV."]}, "run_times": {"this_property": ["HSE06 single point with band energies (36 atoms, 18 k-points, bands at 6 k-points): 43 s on 32 vCPUs (AMD EPYC).", "HSE06 single point with band energies (36 atoms, 12 k-points, bands at 1 k-point): 53 s on 16 vCPUs (AMD EPYC).", "HSE06+SOC single point with band energies (36 atoms, 12 k-points, bands at 1 k-point): 11 min on 8 vCPUs (AMD EPYC).", "Together these used 2.1 vCPU-hours."]}}